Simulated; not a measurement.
{"formula": "Tl2MnCl2F2", "space_group": "I4/mmm", "property": "magnetic ordering temperature, exchange couplings and magnons", "method": {"name": "r²SCAN+U+rVV10 (U = 1.7 eV on Mn) fit to collinear orders' energies, with a classical Monte Carlo", "program": "The DFT code and UppASD 6.0.2", "known_error": "On oxides and fluorides with a U it was mostly too low, and came within a quarter of the measured ordering temperature for 7 of 9 in our first test but only 1 of 11 in a second, where it gave 0.1 to 2 times the measured one, and it was far too high for a ferromagnetic iodide."}, "notes": ["The couplings are from the energies of collinear orders, with the relaxed crystal held. 14 runs were made, in cells of up to 28 atoms. The k-meshes have 16 to 36 points.", "The Curie–Weiss temperature is much rougher than an ordering temperature, and can have the wrong sign where couplings compete.", "A coupling's neighbours are the number of such pairs that an atom of its first site has, on average.", "With the same couplings, quantum spins S would have mean-field and Curie–Weiss temperatures (S + 1)/S times as large as these classical ones.", "With a U the couplings and magnons may still be too strong. Classical spins order too low, which can hide that in the temperature.", "The values leave out spin–orbit coupling.", "The remaining notes are on the crystal's structure and ground state.", "In our tests on five chlorides and bromides, the gap in r²SCAN with a U was up to 1.5 eV too narrow. We have tested no fluoride, whose gap may be several eV too narrow.", "With spin–orbit coupling a gap in r²SCAN+U+rVV10 is usually too narrow, so it needn't be nearer the real one than the gap without.", "r²SCAN+U+rVV10 can choose the wrong magnetic order, or give one to a crystal that really has none."], "caution": "Some of these results are doubtful; see the notes after them.", "values": {"neel_temperature_K": 20, "mean_field_temperature_K": 51, "curie_weiss_temperature_K": -55, "model_keeps_the_order": true, "magnon_bandwidth_meV": 5.3, "fastest_magnon_speed_km_per_s": 2.5, "mean_spins_with_what_they_induce_μB": {"Mn": 5.0}, "chief_couplings": [{"pair": "Mn–Mn", "distance_Å": 4.37, "neighbours": 4, "spins": "opposed", "J_meV": -3.36}, {"pair": "Mn–Mn", "distance_Å": 6.18, "neighbours": 4, "spins": "parallel", "J_meV": -0.08}, {"pair": "Mn–Mn", "distance_Å": 8.38, "neighbours": 8, "spins": "half opposed", "J_meV": -0.06}, {"pair": "Mn–Mn", "distance_Å": 8.74, "neighbours": 4, "spins": "parallel", "J_meV": -0.01}]}, "structure": {"cell": {"a": 4.37, "c": 15.586}, "sites": [["Tl", "4e", 0, 0, 0.3699], ["Mn", "2a", 0, 0, 0], ["Cl", "4e", 0, 0, 0.1625], ["F", "4c", 0, 0.5, 0]], "relaxed_in": "r²SCAN+U+rVV10 (U = 1.7 eV on Mn)", "starting_structure": "a calculated one from the Alexandria database"}, "ground_state": {"method": "r²SCAN+U+rVV10", "program": "dft", "energy_above_hull_meV_per_atom": 28, "magnetic_order": "antiferromagnetic"}, "notes_on_the_results": {"notes": ["They are fitted to E = −Σ J e·e over pairs of unit vectors, so a positive J favours parallel spins. There are 4 couplings, out to 8.7 Å, which take in those of longer bonds. The fit misses the energies by 0.01 meV per spin, where those energies span 14 meV per spin.", "All of one atom's couplings add up to: Mn +13.1 meV. In such a sum each counts as positive where it favours this order. In the model, parallel spins lie 14 meV per spin above this order, with the structure held.", "In the model this order is stable against every small turn, so no spiral, canting or other order lies lower.", "In one direction its order has next to no stiffness, since its layers or chains are hardly coupled or since couplings cancel, and a lone layer or chain of such spins never quite orders. So the Monte Carlo's figure is only an estimate: the temperature at which the order spreads across the finite sample that was simulated, or across one of its layers. Whether and where the real crystal orders would depend on its anisotropy and on quantum fluctuations, which are left out.", "The magnons are from linear spin-wave theory without anisotropy. The long waves' speed in the slowest direction couldn't be settled."]}, "run_times": {"this_property": ["r²SCAN+U+rVV10 single point, 6 runs (14 atoms, spin-polarised): from 13 s (32 k-points) to 18 s (36 k-points) on 4 vCPUs (Intel Xeon), summing to 93 s.", "r²SCAN+U+rVV10 single point, 8 runs (28 atoms, spin-polarised): from 9 s (16 k-points) to 29 s (24 k-points) on 16 vCPUs (Intel Xeon), summing to 2.0 min.", "UppASD, classical Heisenberg Monte Carlo temperature scan with the model's ground state and spin waves (2 spins and 20 couplings per cell, supercells of some thousands of spins): 55 s on 16 vCPUs (AMD EPYC).", "Together these used 53 vCPU-minutes."]}}